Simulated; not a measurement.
{"formula": "CuZnRhF6", "space_group": "P4_2nm", "property": "magnetic ground state among collinear orders", "method": {"name": "r²SCAN", "program": "dft", "known_error": "On insulators without a U in our tests, it told rightly whether a magnet has a net moment or is an antiferromagnet in 124 of 135, missed measured ordered moments by 0.4 μB on average, and gave an order to 9 of 22 that really have none. Its competing phases and elements may have used any of our builds. Put on one zero, their energies agreed within 0.13 meV per atom in nine of ten, but about one magnetic run in fifty ended in another state."}, "notes": ["r²SCAN puts Cu's and Ag's filled d levels too high, so such a compound's gap is typically 1 to 2 eV too narrow, and can close."], "values": {"magnetic_order": "none", "kind_of_order_is_decided_in_this_method": true, "net_moment_μB_per_formula_unit": 0.0}, "structure": {"cell": {"a": 4.752, "c": 9.571}, "sites": [["Cu", "2a", 0, 0, 0], ["Zn", "2a", 0, 0, 0.3305], ["Rh", "2a", 0, 0, 0.665], ["F", "4c", 0.1915, 0.1915, 0.5018], ["F", "4c", 0.1997, 0.1997, 0.825], ["F", "4c", 0.1996, 0.1996, 0.1688]], "relaxed_in": "r²SCAN", "starting_structure": "a calculated one from the Alexandria database"}, "ground_state": {"method": "r²SCAN", "program": "dft", "energy_above_hull_meV_per_atom": 97}, "notes_on_the_results": {"notes": ["No moments survive from a start with parallel spins."]}}